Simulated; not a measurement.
{"formula": "La3Mo2N6", "space_group": "I4/mmm", "property": "orbital make-up of the electronic states", "method": {"name": "r²SCAN, with Löwdin's projections of the states", "program": "our DFT code", "known_error": "In our tests on 61 crystals, our DFT code and VASP agreed within 0.05 eV on a centre and 1 point on a share nine times in ten, but another choice of orbitals often changes a share by 10 to 60% of itself, and typically moves a centre by 0.1 eV, or by 0.3 for an early metal's d and 0.7 for a metal's p."}, "notes": ["Our DFT code projects the states on free atoms' orbitals, made orthogonal by Löwdin's method, and our own script averages over energy, so counts and shares are approximate.", "A shell's centre is the mean energy of the middle 80% of its filled states, over all its element's atoms, and its marks are the means around their 10% and 90% points. Its count includes its share of the bonds, so a formally empty shell has one too.", "What a shell has below the lowest energy that is counted, as in the 2s bands of N, O and F, is left out, so its count can be short.", "Energies are from the Fermi level, and states are counted down to −12 eV. A shell may have gaps between its marks, so its centre is a mean and needn't be a level. Weight in a distant band can pull a mark far out, and the centre too.", "Densities of states are of both spins, and are converged to about 5%, except beside narrow peaks and in dips. Those at the Fermi level are averaged over about 0.1 eV, so beside a steep edge they take in its tail.", "The rest of the states lies in shells that aren't named, such as most elements' outer s, or in no orbital, as between the atoms. Most metals' empty p shells aren't projected on, so their neighbours' counts and shares take in part of that weight.", "The d shell of La is wide enough to take in part of the neighbours' states, so its weight in the filled states and at the Fermi level can be too high.", "The f shell of La is empty in the free atom, so its count is mixed in from other states, and its weight in the filled states and at the Fermi level depends much on the projection."], "structure": {"cell": {"a": 4, "c": 20.01}, "sites": [["La", "2a", 0, 0, 0], ["La", "4e", 0, 0, 0.1808], ["Mo", "4e", 0, 0, 0.4002], ["N", "4e", 0, 0, 0.304], ["N", "8g", 0, 0.5, 0.0867]], "relaxed_in": "r²SCAN", "starting_structure": "a calculated one, made by putting other elements into a structure from the Materials Project or the Crystallography Open Database and relaxing it with the learned potential PET-OMat"}, "values": {"filled_shells": {"La 5d": {"electrons_per_atom": 1.4, "centre_eV": -3.89, "lower_mark_eV": -5.9, "upper_mark_eV": -0.9}, "La 4f": {"electrons_per_atom": 0.2, "centre_eV": -2.8, "lower_mark_eV": -5.2, "upper_mark_eV": -0.3}, "Mo 4d": {"electrons_per_atom": 4.0, "centre_eV": -4.69, "lower_mark_eV": -6.5, "upper_mark_eV": -0.7}, "N 2p": {"electrons_per_atom": 3.9, "centre_eV": -4.16, "lower_mark_eV": -6.2, "upper_mark_eV": -2.3}}, "states_at_the_fermi_level_per_eV_per_atom": 0.38, "mean_states_per_eV_per_atom_in_ranges_from_the_fermi_level": {"−1.5 to 0 eV": 0.18, "−0.3 to 0 eV": 0.31, "0 to 0.3 eV": 0.5, "0 to 1.5 eV": 0.62}, "shares_at_the_fermi_level_percent": {"Mo 4d": 47, "N 2p": 25, "La 5d": 17, "La 4f": 7, "the rest": 5}, "states_at_the_fermi_level_per_eV_per_atom_of_its_element": {"La 5d": 0.24, "La 4f": 0.094, "Mo 4d": 0.99, "N 2p": 0.18}}, "ground_state": {"method": "r²SCAN", "program": "our DFT code", "energy_above_hull_meV_per_atom": 53, "magnetic_order": "none"}, "notes_on_the_results": {"notes": ["Within 1.5 eV of the Fermi level the density of states, per eV and atom and averaged over about 0.1 eV, is highest (0.88) at +1.35 eV. Within 1.5 eV of the Fermi level it is lowest (0.040) at −1.45 eV."]}, "run_times": {"this_property": ["Our DFT code, r²SCAN single point with density of states (11 atoms, 9×9×9 k-mesh, 17×17×17 k-mesh for the density of states): 25 s on 16 vCPUs (AMD EPYC)."]}}